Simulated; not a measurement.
{"formula": "PbZrO4", "space_group": "I4_1md", "property": "large polarons", "method": {"name": "r²SCAN, by Fröhlich's model and Feynman's solution of it, from the band masses, the Born charges and the vibrations at Γ", "program": "dft", "known_error": "In our tests on six simple semiconductors and halides, the electrons' coupling lay within 20% of the value that follows from measurements in five (listed by Devreese, arXiv:cond-mat/0004497) and was half of it in CuCl (whose measured phonon we took from memory), and holes, edges of d or f bands and compounds of Pb, Bi or Po weren't tested."}, "notes": ["Spin–orbit coupling is left out. Where an edge is made of the levels of Pb, other than s levels, it can change that carrier's mass severalfold, and the other values change with the mass.", "Masses are in electron masses, at the polar phonons' energy from each band edge, and α is the Fröhlich coupling. The model leaves out short-range forces, which can trap a carrier whatever its α.", "The remaining notes are on the crystal's structure and ground state.", "The gap in r²SCAN is typically 20 to 30% too narrow, by our tests."], "caution": "Some of these results are doubtful; see the notes after them.", "values": {"electron_frohlich_coupling": 1.17, "electron_polaron_binding_meV": 79, "electron_polaron_mass_m_e": 0.37, "hole_frohlich_coupling": 2.95, "hole_polaron_binding_meV": 206, "hole_polaron_mass_m_e": 3.6, "mean_longitudinal_polar_phonon_meV": 67}, "structure": {"cell": {"a": 6.94, "c": 6.709}, "sites": [["Pb", "4a", 0, 0, 0], ["Zr", "4a", 0, 0, 0.4937], ["O", "8b", 0, 0.3033, 0.5061], ["O", "8b", 0, 0.3074, 0.9905]], "relaxed_in": "r²SCAN", "starting_structure": "a calculated one from the Alexandria database"}, "ground_state": {"method": "r²SCAN", "program": "dft", "energy_above_hull_meV_per_atom": 67, "magnetic_order": "none"}, "notes_on_the_results": {"notes": ["ε∞ is 5.47 and ε₀ is 26.9, and 1/ε∞ − 1/ε₀, as a mean over directions, is 0.146. The longitudinal polar modes that screen most lie between 36 and 83 meV.", "Electrons, at Γ: the conductivity mass is 0.30, and α uses ⟨√m⟩² = 0.30. Summed over the polar modes, α is 1.17, and with a mean phonon of 67 meV the length √(ħ/2mω) is 13.8 Å. The polaron is bound by 79.3 meV, and its mass is 0.37.", "Holes, at Γ: the conductivity mass is 1.9, and α uses ⟨√m⟩² = 1.9. Summed over the polar modes, α is 2.95, and with a mean phonon of 67 meV the length √(ħ/2mω) is 5.4 Å. The polaron is bound by 206 meV, and its mass is 3.6. So heavy a carrier, with so short a length, may really be a small polaron, which this model doesn't describe.", "With so narrow a calculated gap, ε∞ and a light band's mass can be far off, and the polarons' values with them.", "The remaining notes are on the crystal's structure and ground state.", "Another structure of this formula, one built by analogy with a form of ZrGeO₄, in space group I4_1/a, lies 20 meV per atom below the crystal."]}, "run_times": {"this_property": ["r²SCAN DFPT Γ-point phonons, permittivity and Born charges with their ground state (12 atoms, 192 k-points, further k-points of its own for the field's response): 39 s on 16 vCPUs (AMD EPYC).", "r²SCAN single point with band energies (12 atoms, 4×4×4 k-mesh, bands at 49 k-points): 21 s on 4 vCPUs (Intel Xeon).", "Together these used 12 vCPU-minutes."]}}